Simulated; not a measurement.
{"formula": "Sc2ZrAs2", "space_group": "P4/mbm", "property": "plasma frequency and Fermi velocity", "method": {"name": "r²SCAN", "program": "The DFT code and BoltzTraP2 26.3.1", "known_error": "In our tests on 28 metals, its plasma frequencies missed the measured ones by 13% in the median and were mostly too high, most of all in the magnets Fe and FeSn, at 1.7 and 2.6 times the measured."}, "notes": ["BoltzTraP2 interpolated the bands from 450 irreducible k-points. The sums over the Fermi surface are at 300 K, without spin–orbit coupling. The plasma frequency is Drude's, unscreened. All electrons are taken to have one mean free path λ, which isn't calculated. Correlations that make electrons heavier are left out.", "These are the figures of the magnetic order that is given, and can change much with that order."], "caution": "The crystal's structure or ground state is in some doubt; see the notes after the results.", "values": {"plasma_frequency_eV": 2.41, "rms_fermi_velocity_1e5_m_per_s": 2.9, "resistivity_times_mean_free_path_1e-16_ohm_m2": 26.5, "lowest_plasma_frequency_eV": 2.14, "highest_plasma_frequency_eV": 2.86, "resistivity_times_mean_free_path_along_best_axis_1e-16_ohm_m2": 18.8, "resistivity_times_mean_free_path_along_worst_axis_1e-16_ohm_m2": 33.3}, "structure": {"cell": {"a": 7.265, "c": 3.729}, "sites": [["Sc", "4g", 0.1542, 0.6542, 0], ["Zr", "2b", 0, 0, 0.5], ["As", "4h", 0.3495, 0.8495, 0.5]], "relaxed_in": "r²SCAN", "starting_structure": "a calculated one from the Alexandria database"}, "ground_state": {"method": "r²SCAN", "program": "dft", "energy_above_hull_meV_per_atom": 83, "magnetic_order": "antiferromagnetic", "kind_of_order_is_decided_in_this_method": false}, "notes_on_the_results": {"notes": ["The plasma frequency is 2.14 eV in the ab plane and 2.86 along c, with a root mean square of 2.41. On their own k-mesh, these sums have 0.52 states per eV and atom at the Fermi level.", "The resistivity times λ is 33.3 × 10⁻¹⁶ Ω m² in the ab plane and 18.8 along c, with a harmonic mean of 26.5.", "The remaining notes are on the crystal's structure and ground state.", "The magnetic order is undecided, since the lowest states are too close to rank with confidence. DFT often gives a metal weak moments that the real one lacks, so this one's may not be real."]}, "run_times": {"this_property": ["r²SCAN single point with band energies, 5 runs (10 atoms, 448 k-points, spin-polarised): from 10 s (bands at 81 k-points) to 59 s (bands at 320 k-points) on 16 vCPUs, summing to 2.7 min.", "BoltzTraP2, band interpolation and Boltzmann transport, 3 runs (10 atoms, 10 bands): from 3 s (81 irreducible k-points) to 4 s (450 irreducible k-points) on 4 vCPUs (Intel Xeon), summing to 10 s.", "Together these used 44 vCPU-minutes."]}}